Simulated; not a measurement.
{"what": "Modifying a surface, as before an etch: added F, on bare Mo(110)", "coverage": "1 F atom in the cell, which is 1.2 per nm², or 1/12 for each (1×1) cell of the unreconstructed face", "series": "The coverage changes, through 1, 3, 4, 6, 9, 12, 18 and 24 in the cell.", "method": "Plane-wave PAW DFT in our DFT code, with a smooth cutoff centred on 570 eV, a shifted 4×4 mesh, a dipole correction, and Gaussian smearing of 0.2 eV, extrapolated to zero. Slabs and gases were relaxed in r²SCAN+rVV10. RPBE and rev-vdW-DF2 are single points on the r²SCAN+rVV10 structures and lattice, and of those only rev-vdW-DF2 has dispersion. The cell keeps the untreated lattice, so a modified layer can be strained. Energies have no zero-point, thermal or spin–orbit terms, and none is a barrier. Each slab's energy had a search for lower electronic states, spin-polarised ones included. Each gas is the lowest of a few shapes, in each functional's own lowest spin, which needn't be the measured ground state.", "starting_surface": "Mo₆₀, over 83.9 Å². The slab was cut from the bulk crystal, with 5 atomic layers. The lowest 2 are held at the bulk's places.", "search": "Basin hopping with short anneals, on the learned potentials PET-MAD-XS and PET-MAD-S (1.6), which have no spin, tried 6,548 structures, with the added atoms on the surface, in its bonds and beneath it. The lowest structures with other added elements were also tried here, first on a learned potential. The surface's own atoms could move, but none was added or lost. A structure didn't count if a molecule had come off, if two like added atoms had bonded, if one lay among the held atoms, or if it stood over 6 Å above the starting top. DFT calculated 3 of them and relaxed 2, with PET-MAD-S choosing the optimiser's steps. DFT ranked them without spin, apart from the few that had a search for lower states. The lowest in this cell needn't be the real surface's form, nor one that it can reach.", "known_errors": "This kind's check against measurements passed for structures, and missed for energies and levels. In r²SCAN+rVV10, 25 bond lengths of adatoms on metals, Si and Ge were off by a mean 1.3% (0.03 Å), and the commonest site was right in all 30 layers, though for I on Ni(100) the lowest structure was a rebuilt one, and not the measured overlayer. It overbound H, O, Cl and I on metals by a mean 12% of the bond to the free atom (0.41 eV in 14 cases, against a mark of 8%), and by 28% in the four with a halogen. On those 14, rev-vdW-DF2 erred by 12% and RPBE by 5%. They take the lowest calculated coverage, which can be below the measured one. In r²SCAN+rVV10, eight changes of a work function, ionisation energy or electron affinity were off by a mean 38% (0.51 eV, against a mark of 25%), and 11 of 12 measured signs were right. The largest error was 87% (2.6 eV), for O on diamond, where the search found a rebuilt layer that the real surface needn't have. Against nine measured enthalpies of reactions among main-group gases, the bare electronic energies were off by a mean 2% (0.16 eV) in r²SCAN+rVV10, 8% in RPBE, 5% in rev-vdW-DF2 and 2% in HSE06. Against four of tungsten's fluorides, which also lack spin–orbit coupling, r²SCAN+rVV10 overbound by a mean 7% (0.9 eV). Removal energies haven't been checked against measurements, and aren't etch rates. They can jump by several eV between coverages, with how well the hole heals. Of about 1,600 whose remaining atoms another calculation also reached, a fifth were over 10% lower with the rest in its lowest known form. RPBE's removal energies can be far below the others'. In one test each on Si, TiN and HfO₂, relaxing the slabs in RPBE at its own volume raised them by 1, 5 and 19% (up to 0.65 eV), which closed under a fifth of that difference. A second search, twice as hard and from another seed, ended over 0.05 eV a cell above or below the first in 3 of 78 plain overlayers, and in 33 of 76 rebuilt layers. Those 33 differed by a median 3% of the mean reaction energy (0.04 eV), and four by over 10%. On the same structures and one k-point, VASP differed from our DFT code by a mean 0.7% in both 173 reaction energies (0.01 eV) and 100 removal energies (0.03 eV). We relaxed two coverages of F on this face again in r²SCAN+rVV10, on a slab with two more free layers. That moved their mean energies from F₂ by under 1%, and their changes of the work function by at most 0.07 eV (3%).", "lowest_structure_in_r²SCAN+rVV10": "The added atoms lie on the surface, and break none of its back bonds.", "reaction_energies_eV (negative is downhill)": [{"reaction": "1/2 F₂(g) → F(surface)", "mean_from_the_starting_surface": {"r²SCAN+rVV10": -4.3, "RPBE": -3.63, "rev-vdW-DF2": -4.01}, "methods_on_its_sign": "they agree"}, {"reaction": "F(g) → F(surface)", "mean_from_the_starting_surface": {"r²SCAN+rVV10": -5.16, "RPBE": -4.61, "rev-vdW-DF2": -5.19}, "methods_on_its_sign": "they agree"}, {"reaction": "HF(g) → F(surface) + 1/2 H₂(g)", "mean_from_the_starting_surface": {"r²SCAN+rVV10": -1.49, "RPBE": -0.93, "rev-vdW-DF2": -1.3}, "methods_on_its_sign": "they agree"}], "taking_off_an_atom": {"about": "The energy to take one atom of the surface into the gas, alone or with ligands from within 5 Å. PET-MAD-S ranked up to 12 unlike atoms that have enough within that reach, mostly with only their own and the nearest others, and DFT relaxed what the easiest of those left behind. That had no further search, so each value is an upper bound on its reaction's energy in this cell. A lone atom was taken from a modified site. Bonds and moves are net changes, since a like atom can drop into the hole. Only these products were tried.", "from_this_surface": [{"leaves_as": "Mo(g)", "its_unpaired_electrons_in_r²SCAN+rVV10": 6, "energy_eV": {"r²SCAN+rVV10": 7.1, "RPBE": 6.5, "rev-vdW-DF2": 7.75}, "methods_on_the_sign": "they agree", "bonds_cut": {"Mo–Mo": 6, "Mo–F": 1}, "atoms_tried": 2, "largest_move_of_the_rest_Å": 0.22}], "from_the_starting_surface": [{"leaves_as": "Mo(g)", "its_unpaired_electrons_in_r²SCAN+rVV10": 6, "energy_eV": {"r²SCAN+rVV10": 7.62, "RPBE": 7.07, "rev-vdW-DF2": 8.24}, "methods_on_the_sign": "they agree", "bonds_cut": {"Mo–Mo": 6}, "atoms_tried": 1, "largest_move_of_the_rest_Å": 0.08}]}, "the_modified_layer": {"about": "All in r²SCAN+rVV10, as means over each group. For the surface's own atoms, two numbers are the values before and after the modification. Bonds are judged by distance. A back bond joins two of the starting surface's atoms, other than H and terminal groups, and counts as broken once it's 25% longer or another atom has gone into it. ICOHP (more negative for a stronger covalent bond, and not a bond energy) and the bond order ICOBI come from our DFT code's own, still provisional projection, and compare only between bonds of the same elements. Bader's charges are left out where their basins are in doubt. Löwdin's depend on the projection, and show only trends.", "added_atoms": [{"atoms": "1 F, bonded to 3 Mo", "height_over_those_Å": 1.47, "Bader_charge_e": -0.75, "Löwdin_charge_e": -0.5, "F–Mo": {"length_Å": 2.239, "range_Å": [2.13, 2.3], "ICOHP_eV": -1.84, "ICOBI": 0.2}}], "lowest_and_highest_added_atom_over_the_starting_top_Å": [1.5, 1.5], "mean_distance_to_the_nearest_like_added_atom_Å": {"F": 8.89}, "the_surface's_atoms": [{"atoms": "3 Mo, bonded to 1 F of the added atoms", "rise_Å": 0.04, "Bader_charge_e": [-0.07, 0.14], "change_of_Löwdin_charge_e": 0.15, "back_bonds_an_atom": {"before": 6.0, "kept": 6.0}, "kept_back_bonds": {"to": "Mo", "length_Å": [2.695, 2.717], "ICOHP_eV": [-2.27, -2.12], "ICOBI": [0.627, 0.587]}}], "broken_back_bonds_in_the_cell": 0}, "levels_eV": {"work_function_before_and_after": {"r²SCAN+rVV10": [4.66, 4.67], "RPBE": [4.38, 4.4], "rev-vdW-DF2": [4.78, 4.8]}, "its_change": {"r²SCAN+rVV10": 0.01, "RPBE": 0.02, "rev-vdW-DF2": 0.02}}, "other_structures": {"others_that_r²SCAN+rVV10_relaxed_to_within_0.01_to_0.2_eV_a_cell": 1, "some_with_other_sites_or_bonds (which needn't be the next lowest)": [{"r²SCAN+rVV10_energy_above_this_one_eV_a_cell": 0.07, "added_atoms": "1 F bonded to 2 Mo. Broken bonds of the surface's own: 0."}]}, "structure": {"about": "Relaxed in r²SCAN+rVV10, in Cartesian Å, and without its 36 deepest atoms.", "cell": [[10.428, 0.0, 0.0], [-3.792, 8.044, 0.0], [0.0, 0.0, 28.0]], "added": ["F -2.22 4.71 12.30"], "others": ["Mo -0.45 4.64 10.84", "Mo 7.13 3.30 10.84", "Mo -2.87 6.10 10.83", "Mo 1.44 0.65 10.81", "Mo 5.22 7.35 10.81", "Mo 1.87 3.37 10.81", "Mo 6.64 0.70 10.81", "Mo 4.28 2.02 10.80", "Mo 2.35 6.03 10.80", "Mo -0.91 1.93 10.79", "Mo 4.72 4.69 10.79", "Mo 0.02 7.38 10.78", "Mo -1.89 4.02 8.70", "Mo -1.42 6.69 8.70", "Mo 6.17 5.36 8.70", "Mo 0.48 2.68 8.68", "Mo 8.05 1.34 8.68", "Mo 1.42 8.04 8.68", "Mo 3.32 4.02 8.68", "Mo 3.79 6.71 8.68", "Mo 2.84 1.35 8.68", "Mo 5.69 2.67 8.68", "Mo 0.96 5.36 8.68", "Mo 10.43 0.00 8.66"]}, "run_times": ["r²SCAN+rVV10 relaxation of the starting surface in our DFT code, with other functionals' single points (60 atoms): 2,404 s on 16 vCPUs (AMD EPYC).", "r²SCAN+rVV10 relaxations of a gas in our DFT code, with other functionals' single points, 5 runs (1 to 2 atoms): 29 to 1,851 s each on 8 vCPUs (AMD EPYC).", "relaxations with the treatment undone, on the learned potential PET-MAD-S (1.6): 23 s on 32 vCPUs (Intel Xeon).", "r²SCAN+rVV10 relaxations of the surfaces that products leave behind, in our DFT code, with other functionals' single points, 2 runs (59 to 60 atoms): 1,298 to 1,392 s each on 32 vCPUs (AMD EPYC).", "basin hopping on the learned potentials PET-MAD-XS and PET-MAD-S (1.6), 2 runs (61 atoms): 417 to 547 s each on 16 vCPUs (AMD EPYC).", "r²SCAN+rVV10 relaxations of a coverage's candidates in our DFT code, with other functionals' single points (61 atoms): 1,834 s on 32 vCPUs (AMD EPYC).", "relaxations with a learned potential, and not DFT (61 atoms): 1 s on one shared H100."]}